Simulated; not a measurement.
{"formula": "C9H13NO2S", "space_group": "P2_1", "property": "refractive index and optical absorption", "method": {"name": "r²SCAN+rVV10 by independent particles, moved to HSE06's gap, without excitons, local fields, phonons or spin–orbit coupling", "program": "dft", "known_error": "In our tests on three crystals of molecules or rare-gas atoms the refractive index was 6 to 9% too high, partly because their relaxed cells are denser than the measured ones."}, "notes": ["Local fields, which are strong in a molecule or a molecular ion, would lower the index most along its bonds, and can halve the birefringence, though they hardly changed a carbonate's.", "The onsets rest on HSE06's gap, which is too narrow in such crystals, and leave out excitons, which lower a real edge and so take back much of that error, or reverse it. In our two tests, that gap lay 0.3 and 0.4 eV above the measured edge of absorption.", "Coordinates of k are in the reciprocal axes of the conventional cell.", "The remaining notes are on the crystal's structure and ground state.", "In a crystal of molecules, the gap in r²SCAN+rVV10 was typically 35 to 45% narrower than by G₀W₀ in our tests."], "structure": {"cell": {"a": 8.011, "b": 5.709, "c": 10.132, "beta": 96.43}, "sites": [["C", "2a", 0.1002, 0.0016, 0.3452], ["C", "2a", 0.1403, 0.0701, 0.4765], ["C", "2a", 0.1521, 0.7828, 0.3048], ["C", "2a", 0.2351, 0.928, 0.568], ["C", "2a", 0.2492, 0.6393, 0.3944], ["C", "2a", 0.2715, 1, 0.7105], ["C", "2a", 0.2929, 0.7117, 0.525], ["C", "2a", 0.3695, 0.833, 0.0557], ["C", "2a", 0.3984, 0.558, 0.6207], ["H", "2a", 0.0115, 0.8197, 0.1233], ["H", "2a", 0.0274, 0.1156, 0.2752], ["H", "2a", 0.0956, 0.2379, 0.5083], ["H", "2a", 0.2196, 0.1726, 0.7267], ["H", "2a", 0.2156, 0.8765, 0.7756], ["H", "2a", 0.2879, 0.4683, 0.3631], ["H", "2a", 0.3, -0.0104, 0.0211], ["H", "2a", 0.3376, 0.5319, 0.7111], ["H", "2a", 0.4066, 0.0027, 0.7425], ["H", "2a", 0.4205, 0.3876, 0.5776], ["H", "2a", 0.4545, 0.7783, 0.9847], ["H", "2a", 0.4383, 0.8644, 0.1531], ["H", "2a", 0.5208, 0.6384, 0.6515], ["O", "2a", 0.1223, 0.5771, 0.9458], ["O", "2a", 0.3123, 0.4059, 0.1309], ["N", "2a", 0.0949, 0.706, 0.1733], ["S", "2a", 0.2237, 0.6061, 0.0722]], "relaxed_in": "r²SCAN+rVV10", "starting_structure": "a measured one from the Crystallography Open Database"}, "values": {"refractive_index_at_long_wavelengths": 1.72, "electronic_permittivity": 2.95, "refractive_index_at_589_nm": 1.75, "refractive_index_at_589_nm_by_polarisation": {"at 15° from a": 1.62, "along b": 1.75, "at 21° from c": 1.87}, "birefringence_at_long_wavelengths": 0.223, "birefringence_at_589_nm": 0.252, "abbe_number": 29, "onset_of_direct_absorption_at_1_per_μm_eV": 5.03, "onset_above_band_gap_eV": 0.0, "onset_of_direct_absorption_at_10_per_μm_eV": 5.08, "direct_absorption_at_589_nm_per_μm": 0, "efficiency_of_an_ideal_solar_cell_0.5_μm_thick_by_direct_absorption_percent": 0.0}, "ground_state": {"method": "r²SCAN+rVV10", "program": "dft", "energy_above_hull_meV_per_atom": 155, "magnetic_order": "none"}, "notes_on_the_results": {"notes": ["Every transition is moved up by 0.79 eV, which makes the least direct gap 5.03 eV, as in HSE06. That is also its band gap.", "The transition across r²SCAN+rVV10's least direct gap, at the zone-boundary point k = (0.5, 0, 0), is weak: its Kane energy 2|p|²/m is 0.83 eV, as a mean over polarisations. The first transition at that point whose mean Kane energy is 1 eV or more lies 0.58 eV higher. But absorption is strong just above that gap, so the transition across the least direct gap doesn't describe the edge.", "Some polarisation reaches 1 per μm at 5.03 eV, and at 5.22 eV all of them do, a spread of 0.18 eV. The first polarisation lies along b and the last at 18° from a, 90° apart.", "Up to 12 eV, the mean ε₂, smoothed by 0.1 eV, has peaks of 4.6 at 5.6 eV and 4.8 at 6.0 eV.", "The remaining notes are on the crystal's structure and ground state.", "Its volume ends 8% smaller than in the measured structure from which it began. The calculation leaves out thermal and zero-point expansion."]}, "run_times": {"this_property": ["HSE06 single point with band energies (52 atoms, 18 k-points, bands at 6 k-points): 25 s on 16 vCPUs (AMD EPYC).", "r²SCAN+rVV10 single point with independent-particle optics (52 atoms, 36 k-points, 190 bands, k·p interpolation between the k-points): 35 s on 16 vCPUs (AMD EPYC).", "r²SCAN+rVV10 single point with independent-particle optics (52 atoms, 36 k-points, 1 k-point for the optics, 76 empty bands): 50 s on 16 vCPUs (Intel Xeon).", "Together these used 29 vCPU-minutes."]}}